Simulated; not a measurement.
{"formula": "Na2Be4(B2O5)(BO3)2", "space_group": "P1", "property": "relaxed structure and ground state", "method": {"name": "BEEF-vdW", "program": "VASP 6.6.1", "in_general": "The crystal is relaxed with density functional theory in VASP, a plane-wave PAW code, using BEEF-vdW, a nonlocal van der Waals functional that was trained on molecules, solids and surfaces, with spin. DFT starts from a learned potential's guess (PET-MAD or PET-OMat) where that lies near the starting structure, and from the starting structure too where the guess goes far. A few collinear magnetic orders are tried wherever a moment survives, and the relaxation keeps the starting symmetry unless such an order lowers it. All this is at 0 K, for perfectly ordered crystals, without zero-point energy, spin–orbit coupling or a Hubbard U. VASP gives the energies, forces and stresses, and our own optimiser moves the atoms and the cell, with the stress corrected for the finite cutoff."}, "structure": {"cell": {"a": 8.934, "b": 12.928, "c": 15.406, "alpha": 89.99, "beta": 89.98, "gamma": 69.71}, "sites": [["Na", "1a", 0, 0, 0], ["Na", "1a", 0.0067, 0.5016, 0.6621], ["Na", "1a", 0.0243, 0.4352, 0.2025], ["Na", "1a", 0.0287, 0.9541, 0.5318], ["Na", "1a", 0.1148, 0.5413, 0.9008], ["Na", "1a", 0.1203, 0.9831, 0.7614], ["Na", "1a", 0.1241, 0.4694, 0.4345], ["Na", "1a", 0.1798, 0.913, 0.2956], ["Na", "1a", 0.4765, 0.0293, 0.7937], ["Na", "1a", 0.526, 0.4866, 0.9363], ["Na", "1a", 0.5264, 0.9656, 0.2593], ["Na", "1a", 0.5279, 0.4182, 0.4029], ["Na", "1a", 0.6229, 0.002, 0.0374], ["Na", "1a", 0.626, 0.5121, 0.6987], ["Na", "1a", 0.6452, 0.9638, 0.5092], ["Na", "1a", 0.6545, 0.44, 0.1591], ["Be", "1a", 0.0337, 0.793, 0.8863], ["Be", "1a", 0.0359, 0.2663, 0.0591], ["Be", "1a", 0.0431, 0.2743, 0.5506], ["Be", "1a", 0.0594, 0.7446, 0.3917], ["Be", "1a", 0.0987, 0.1875, 0.888], ["Be", "1a", 0.1034, 0.6865, 0.0545], ["Be", "1a", 0.108, 0.1536, 0.3952], ["Be", "1a", 0.1117, 0.6607, 0.5598], ["Be", "1a", 0.2899, 0.2974, 0.8045], ["Be", "1a", 0.3002, 0.7794, 0.6352], ["Be", "1a", 0.3102, 0.2569, 0.3071], ["Be", "1a", 0.3128, 0.7727, 0.1436], ["Be", "1a", 0.3321, 0.1821, 0.6429], ["Be", "1a", 0.3327, 0.6995, 0.8075], ["Be", "1a", 0.3347, 0.1779, 0.1351], ["Be", "1a", 0.3559, 0.6545, 0.3012], ["Be", "1a", 0.5332, 0.2806, 0.0599], ["Be", "1a", 0.5382, 0.7897, 0.8959], ["Be", "1a", 0.5457, 0.257, 0.5546], ["Be", "1a", 0.5483, 0.7571, 0.3882], ["Be", "1a", 0.5922, 0.1909, 0.8931], ["Be", "1a", 0.6066, 0.671, 0.0511], ["Be", "1a", 0.6099, 0.678, 0.5593], ["Be", "1a", 0.6176, 0.1498, 0.3868], ["Be", "1a", 0.7918, 0.2938, 0.8096], ["Be", "1a", 0.806, 0.7659, 0.1463], ["Be", "1a", 0.8072, 0.7858, 0.6376], ["Be", "1a", 0.8146, 0.2564, 0.305], ["Be", "1a", 0.8281, 0.6967, 0.8047], ["Be", "1a", 0.8347, 0.1684, 0.1376], ["Be", "1a", 0.8356, 0.1891, 0.6461], ["Be", "1a", 0.8525, 0.6577, 0.3111], ["B", "1a", 0.062, 0.239, 0.7227], ["B", "1a", 0.0716, 0.7261, 0.7234], ["B", "1a", 0.0785, 0.1983, 0.2241], ["B", "1a", 0.0811, 0.7111, 0.2233], ["B", "1a", 0.304, 0.2466, 0.9727], ["B", "1a", 0.3066, 0.4827, 0.0906], ["B", "1a", 0.3116, 0.7462, 0.9747], ["B", "1a", 0.3149, 0.9863, 0.9361], ["B", "1a", 0.318, 0.4612, 0.2593], ["B", "1a", 0.3204, 0.9733, 0.1059], ["B", "1a", 0.3314, 0.9789, 0.6052], ["B", "1a", 0.3298, 0.2076, 0.4728], ["B", "1a", 0.3319, 0.7091, 0.4734], ["B", "1a", 0.3403, 0.9592, 0.4358], ["B", "1a", 0.3421, 0.4896, 0.7624], ["B", "1a", 0.3486, 0.4617, 0.5913], ["B", "1a", 0.5643, 0.7458, 0.7233], ["B", "1a", 0.566, 0.2313, 0.7248], ["B", "1a", 0.5742, 0.2087, 0.2223], ["B", "1a", 0.5876, 0.6965, 0.222], ["B", "1a", 0.8011, -0.0077, 0.8495], ["B", "1a", 0.8095, 0.2379, 0.974], ["B", "1a", 0.816, 0.7403, 0.9743], ["B", "1a", 0.8159, 0.4739, 0.5161], ["B", "1a", 0.8195, 0.2204, 0.4733], ["B", "1a", 0.8193, 0.9867, 0.6811], ["B", "1a", 0.8198, 0.4589, 0.3496], ["B", "1a", 0.8245, 0.722, 0.4729], ["B", "1a", 0.8348, 0.9662, 0.1815], ["B", "1a", 0.8391, 0.4896, 0.8465], ["B", "1a", 0.8431, 0.4714, 0.015], ["B", "1a", 0.8636, 0.9518, 0.3509], ["O", "1a", 0.0039, 0.7127, 0.146], ["O", "1a", 0.0108, 0.1824, 0.3009], ["O", "1a", 0.0129, 0.6947, 0.3004], ["O", "1a", 0.1899, 0.0232, 0.4119], ["O", "1a", 0.2026, 0.5306, 0.5642], ["O", "1a", 0.208, 0.2532, 0.7219], ["O", "1a", 0.2096, 0.5587, 0.0355], ["O", "1a", 0.2117, 0.7483, 0.7222], ["O", "1a", 0.2123, 0.0589, 0.8798], ["O", "1a", 0.2177, 0.2231, 0.2229], ["O", "1a", 0.221, 0.2615, 0.8959], ["O", "1a", 0.2294, 0.2403, 0.0499], ["O", "1a", 0.2265, 0.7277, 0.2256], ["O", "1a", 0.2302, 0.757, 0.8967], ["O", "1a", 0.2309, 0.7552, 0.052], ["O", "1a", 0.2422, 0.727, 0.549], ["O", "1a", 0.2435, 0.2269, 0.549], ["O", "1a", 0.2504, 0.4744, 0.1756], ["O", "1a", 0.2478, 0.214, 0.3956], ["O", "1a", 0.2516, 0.911, 0.6306], ["O", "1a", 0.2608, 0.4271, 0.7959], ["O", "1a", 0.2597, 0.9775, 0.0206], ["O", "1a", 0.2591, 0.6994, 0.3963], ["O", "1a", 0.2887, 0.3865, 0.3141], ["O", "1a", 0.3027, 0.898, 0.1627], ["O", "1a", 0.3582, 0.0535, 0.6595], ["O", "1a", 0.3786, 0.5667, 0.8115], ["O", "1a", 0.394, 0.0462, 0.1289], ["O", "1a", 0.3947, 0.9685, 0.5201], ["O", "1a", 0.4003, 0.4729, 0.6766], ["O", "1a", 0.4045, 0.5242, 0.2856], ["O", "1a", 0.4439, 0.8878, 0.379], ["O", "1a", 0.4482, 0.3851, 0.5377], ["O", "1a", 0.4552, 0.4125, 0.0666], ["O", "1a", 0.4645, 0.2332, 0.9743], ["O", "1a", 0.4642, 0.9207, 0.9113], ["O", "1a", 0.4743, 0.7234, 0.9722], ["O", "1a", 0.4845, 0.7477, 0.8004], ["O", "1a", 0.4892, 0.2243, 0.802], ["O", "1a", 0.4881, 0.7044, 0.4745], ["O", "1a", 0.4925, 0.217, 0.1455], ["O", "1a", 0.4937, 0.1846, 0.4736], ["O", "1a", 0.4991, 0.2128, 0.6482], ["O", "1a", 0.4994, 0.7213, 0.6477], ["O", "1a", 0.5076, 0.1866, 0.2976], ["O", "1a", 0.5097, 0.6946, 0.145], ["O", "1a", 0.5129, 0.694, 0.2999], ["O", "1a", 0.694, 0.5409, 0.0365], ["O", "1a", 0.6967, 0.0611, 0.9068], ["O", "1a", 0.7061, 0.2543, 0.7245], ["O", "1a", 0.7094, 0.7615, 0.7226], ["O", "1a", 0.7202, 0.2233, 0.2226], ["O", "1a", 0.7214, 0.2576, 0.8987], ["O", "1a", 0.7217, 0.0203, 0.3837], ["O", "1a", 0.7251, 0.5514, 0.5725], ["O", "1a", 0.7329, 0.2403, 0.0521], ["O", "1a", 0.7351, 0.7504, 0.5481], ["O", "1a", 0.737, 0.2264, 0.3955], ["O", "1a", 0.736, 0.746, 0.8969], ["O", "1a", 0.7412, 0.2232, 0.5505], ["O", "1a", 0.7393, 0.7376, 0.0513], ["O", "1a", 0.7396, 0.7014, 0.2228], ["O", "1a", 0.7477, -0.0066, 0.7635], ["O", "1a", 0.7459, 0.7263, 0.3954], ["O", "1a", 0.751, 0.8981, 0.1625], ["O", "1a", 0.7537, 0.464, 0.4334], ["O", "1a", 0.758, 0.4242, 0.8176], ["O", "1a", 0.7961, 0.3854, 0.292], ["O", "1a", 0.8095, 0.9089, 0.6242], ["O", "1a", 0.8493, 0.0413, 0.1225], ["O", "1a", 0.8663, 0.5658, 0.793], ["O", "1a", 0.8971, 0.0573, 0.6598], ["O", "1a", 0.9037, 0.4783, 0.9312], ["O", "1a", 0.9033, 0.5261, 0.3273], ["O", "1a", 0.9057, 0.961, 0.2635], ["O", "1a", 0.9322, 0.3947, 0.0727], ["O", "1a", 0.9508, 0.924, 0.8732], ["O", "1a", 0.9668, 0.4058, 0.5376], ["O", "1a", 0.9723, 0.7381, 0.9729], ["O", "1a", 0.973, 0.2136, 0.973], ["O", "1a", 0.9778, 0.2099, 0.4733], ["O", "1a", 0.976, 0.8766, 0.4008], ["O", "1a", 0.9855, 0.2369, 0.6456], ["O", "1a", 0.9898, 0.2265, 0.7996], ["O", "1a", 0.9896, 0.6892, 0.4739], ["O", "1a", 0.9968, 0.725, 0.8016], ["O", "1a", 1.0024, 0.7045, 0.6485], ["O", "1a", 1.0032, 0.1963, 0.146]], "relaxed_in": "BEEF-vdW", "starting_structure": "a measured one from the Crystallography Open Database", "before_relaxation": {"space_group": "P1", "cell": {"a": 8.844, "b": 12.735, "c": 15.25, "alpha": 89.93, "beta": 89.99, "gamma": 69.72}, "sites": [["Na", "1a", 0, 0, 0], ["Na", "1a", 0.0025, 0.5098, 0.6592], ["Na", "1a", 0.0174, 0.4469, 0.1992], ["Na", "1a", 0.0224, 0.9625, 0.5289], ["Na", "1a", 0.1113, 0.5504, 0.8976], ["Na", "1a", 0.1203, 0.9934, 0.7582], ["Na", "1a", 0.124, 0.4772, 0.4324], ["Na", "1a", 0.1764, 0.9208, 0.2933], ["Na", "1a", 0.472, 0.0388, 0.7917], ["Na", "1a", 0.5167, 0.4963, 0.934], ["Na", "1a", 0.5195, 0.9737, 0.256], ["Na", "1a", 0.5231, 0.4264, 0.3996], ["Na", "1a", 0.6191, 0.0129, 0.0351], ["Na", "1a", 0.6266, 0.5157, 0.694], ["Na", "1a", 0.6404, 0.9753, 0.5073], ["Na", "1a", 0.6527, 0.4481, 0.1559], ["Be", "1a", 0.0294, 0.8028, 0.8827], ["Be", "1a", 0.0321, 0.2748, 0.0568], ["Be", "1a", 0.0405, 0.2827, 0.5473], ["Be", "1a", 0.0571, 0.751, 0.3886], ["Be", "1a", 0.0942, 0.1981, 0.8851], ["Be", "1a", 0.1, 0.6957, 0.051], ["Be", "1a", 0.1042, 0.1602, 0.3929], ["Be", "1a", 0.1083, 0.6684, 0.5578], ["Be", "1a", 0.2859, 0.3081, 0.802], ["Be", "1a", 0.2971, 0.7875, 0.6321], ["Be", "1a", 0.3056, 0.2641, 0.3047], ["Be", "1a", 0.3092, 0.7814, 0.1414], ["Be", "1a", 0.3294, 0.1906, 0.6412], ["Be", "1a", 0.3289, 0.7095, 0.8042], ["Be", "1a", 0.3299, 0.1873, 0.1324], ["Be", "1a", 0.3536, 0.662, 0.2982], ["Be", "1a", 0.5298, 0.2902, 0.0581], ["Be", "1a", 0.5354, 0.7984, 0.8928], ["Be", "1a", 0.5425, 0.2648, 0.5514], ["Be", "1a", 0.5459, 0.7662, 0.3854], ["Be", "1a", 0.5873, 0.201, 0.8906], ["Be", "1a", 0.6022, 0.6788, 0.0479], ["Be", "1a", 0.6065, 0.6871, 0.557], ["Be", "1a", 0.6148, 0.1574, 0.3841], ["Be", "1a", 0.7879, 0.3041, 0.8077], ["Be", "1a", 0.8017, 0.7743, 0.1429], ["Be", "1a", 0.8032, 0.7953, 0.6339], ["Be", "1a", 0.8116, 0.2641, 0.302], ["Be", "1a", 0.8241, 0.706, 0.8007], ["Be", "1a", 0.8313, 0.1758, 0.1346], ["Be", "1a", 0.8325, 0.1986, 0.643], ["Be", "1a", 0.8495, 0.6652, 0.3087], ["B", "1a", 0.0581, 0.2491, 0.7201], ["B", "1a", 0.0668, 0.736, 0.7201], ["B", "1a", 0.0751, 0.2052, 0.2217], ["B", "1a", 0.0776, 0.719, 0.2201], ["B", "1a", 0.2983, 0.2576, 0.9704], ["B", "1a", 0.3018, 0.4925, 0.0885], ["B", "1a", 0.3069, 0.7564, 0.9718], ["B", "1a", 0.3118, 0.9954, 0.9335], ["B", "1a", 0.3141, 0.4692, 0.2566], ["B", "1a", 0.3169, 0.982, 0.1032], ["B", "1a", 0.3259, 0.9886, 0.6025], ["B", "1a", 0.3265, 0.2142, 0.4708], ["B", "1a", 0.3291, 0.7163, 0.4704], ["B", "1a", 0.3363, 0.9676, 0.4331], ["B", "1a", 0.3386, 0.4991, 0.7599], ["B", "1a", 0.3451, 0.4696, 0.5889], ["B", "1a", 0.56, 0.7553, 0.7199], ["B", "1a", 0.5625, 0.241, 0.722], ["B", "1a", 0.5708, 0.2164, 0.22], ["B", "1a", 0.585, 0.7037, 0.2192], ["B", "1a", 0.7959, 0.003, 0.8471], ["B", "1a", 0.8056, 0.2468, 0.9714], ["B", "1a", 0.8122, 0.749, 0.9709], ["B", "1a", 0.8126, 0.482, 0.5125], ["B", "1a", 0.8151, 0.2298, 0.4704], ["B", "1a", 0.8161, 0.9964, 0.678], ["B", "1a", 0.8167, 0.4661, 0.3471], ["B", "1a", 0.8209, 0.7303, 0.4698], ["B", "1a", 0.83, 0.973, 0.179], ["B", "1a", 0.8353, 0.499, 0.8435], ["B", "1a", 0.8389, 0.4804, 0.0116], ["B", "1a", 0.8614, 0.9582, 0.3486], ["O", "1a", 0, 0.7215, 0.1423], ["O", "1a", 0.0072, 0.1879, 0.2985], ["O", "1a", 0.0105, 0.701, 0.2976], ["O", "1a", 0.1843, 0.0297, 0.4107], ["O", "1a", 0.1979, 0.5389, 0.5634], ["O", "1a", 0.2043, 0.2634, 0.7195], ["O", "1a", 0.2068, 0.5687, 0.0318], ["O", "1a", 0.2081, 0.7584, 0.719], ["O", "1a", 0.2094, 0.0693, 0.8768], ["O", "1a", 0.2144, 0.2308, 0.2205], ["O", "1a", 0.2153, 0.273, 0.893], ["O", "1a", 0.2244, 0.2505, 0.0481], ["O", "1a", 0.2242, 0.735, 0.2226], ["O", "1a", 0.2254, 0.768, 0.8933], ["O", "1a", 0.2256, 0.7662, 0.0497], ["O", "1a", 0.2391, 0.735, 0.5465], ["O", "1a", 0.2398, 0.2351, 0.5467], ["O", "1a", 0.2416, 0.4859, 0.1728], ["O", "1a", 0.2447, 0.2201, 0.3927], ["O", "1a", 0.2468, 0.9201, 0.6258], ["O", "1a", 0.2545, 0.4376, 0.7924], ["O", "1a", 0.2555, 0.9848, 0.0178], ["O", "1a", 0.2571, 0.7049, 0.3931], ["O", "1a", 0.285, 0.3937, 0.311], ["O", "1a", 0.2996, 0.9064, 0.1613], ["O", "1a", 0.3532, 0.0625, 0.658], ["O", "1a", 0.3751, 0.5769, 0.8082], ["O", "1a", 0.3909, 0.0552, 0.1254], ["O", "1a", 0.3922, 0.9803, 0.5174], ["O", "1a", 0.4007, 0.4792, 0.6742], ["O", "1a", 0.4037, 0.5311, 0.2819], ["O", "1a", 0.4402, 0.8964, 0.3763], ["O", "1a", 0.4438, 0.3934, 0.5339], ["O", "1a", 0.452, 0.4222, 0.0659], ["O", "1a", 0.46, 0.2443, 0.972], ["O", "1a", 0.4625, 0.9301, 0.9092], ["O", "1a", 0.4704, 0.7326, 0.9692], ["O", "1a", 0.4804, 0.7574, 0.7976], ["O", "1a", 0.4844, 0.235, 0.7996], ["O", "1a", 0.4855, 0.713, 0.4713], ["O", "1a", 0.4882, 0.2256, 0.1429], ["O", "1a", 0.4914, 0.1917, 0.4707], ["O", "1a", 0.4961, 0.2211, 0.645], ["O", "1a", 0.4957, 0.7302, 0.6441], ["O", "1a", 0.5042, 0.1928, 0.2956], ["O", "1a", 0.5056, 0.7025, 0.1416], ["O", "1a", 0.51, 0.7018, 0.2974], ["O", "1a", 0.6881, 0.5491, 0.0326], ["O", "1a", 0.69, 0.071, 0.9044], ["O", "1a", 0.7025, 0.2645, 0.7218], ["O", "1a", 0.7059, 0.7716, 0.7191], ["O", "1a", 0.7174, 0.2304, 0.22], ["O", "1a", 0.7169, 0.267, 0.8955], ["O", "1a", 0.72, 0.0286, 0.382], ["O", "1a", 0.722, 0.5607, 0.5693], ["O", "1a", 0.7288, 0.2491, 0.05], ["O", "1a", 0.7309, 0.7604, 0.5451], ["O", "1a", 0.7321, 0.2351, 0.3921], ["O", "1a", 0.7324, 0.755, 0.8931], ["O", "1a", 0.7364, 0.2334, 0.5482], ["O", "1a", 0.7355, 0.7455, 0.0484], ["O", "1a", 0.7384, 0.7074, 0.2192], ["O", "1a", 0.7413, 0.0055, 0.7604], ["O", "1a", 0.7425, 0.7351, 0.3914], ["O", "1a", 0.745, 0.9058, 0.1601], ["O", "1a", 0.7489, 0.4701, 0.4306], ["O", "1a", 0.753, 0.4337, 0.8154], ["O", "1a", 0.7941, 0.3926, 0.2882], ["O", "1a", 0.806, 0.9188, 0.6212], ["O", "1a", 0.8453, 0.0487, 0.1197], ["O", "1a", 0.8631, 0.5754, 0.7892], ["O", "1a", 0.8957, 0.0671, 0.6572], ["O", "1a", 0.9011, 0.4884, 0.9285], ["O", "1a", 0.9014, 0.5335, 0.3259], ["O", "1a", 0.903, 0.9671, 0.2608], ["O", "1a", 0.9279, 0.4038, 0.0701], ["O", "1a", 0.9465, 0.9344, 0.8699], ["O", "1a", 0.9655, 0.4145, 0.534], ["O", "1a", 0.9684, 0.7486, 0.9699], ["O", "1a", 0.9691, 0.2234, 0.9701], ["O", "1a", 0.9747, 0.2181, 0.4702], ["O", "1a", 0.9746, 0.883, 0.3982], ["O", "1a", 0.9812, 0.247, 0.6426], ["O", "1a", 0.9853, 0.236, 0.7972], ["O", "1a", 0.9874, 0.6957, 0.471], ["O", "1a", 0.9923, 0.7348, 0.799], ["O", "1a", 0.9978, 0.714, 0.645], ["O", "1a", 0.9995, 0.2037, 0.1427]]}}, "values": {"volume_Å3_per_atom": 9.94, "density_g_per_cm3": 2.4, "formation_energy_eV_per_atom": -2.513, "band_gap_eV": 5.1, "least_direct_gap_eV": 5.1, "magnetic_order": "none"}, "measured": ["The calculation began from the structure of COD 4121298 (Journal of the American Chemical Society, 2013, doi:10.1021/ja410543w)."], "notes_on_the_results": {"notes": ["Relaxed Na₂Be₄(B₂O₅)(BO₃)₂: space group P1, 168 atoms in the primitive cell, 9.94 Å³ per atom, 2.40 g/cm³", "Neighbours: Na1 has 6 O (3 at 2.26 to 2.30 and 3 at 2.72 to 2.93 Å) [2 more O at 3.22 to 3.29 Å]. Na2, Na4 and Na13 have 6 O at 2.33 to 2.99 Å [more O from 3.10 Å]. Na3 has 6 O (3 at 2.28 to 2.32 and 3 at 2.71 to 2.81 Å) [1 more O at 3.28 Å]. Na5 has 7 O (3 at 2.27 to 2.35 and 4 at 2.66 to 2.84 Å) [1 more O at 3.29 Å]. Na6 has 7 O (4 at 2.35 to 2.58 and 3 at 2.92 to 3.03 Å) [1 more O at 3.29 Å]. Na7 has 7 O (5 at 2.34 to 2.74 and 2 at 3.15 to 3.16 Å) and 1 Be at 3.11 Å [3 more O at 3.33 to 3.43 Å]. Na8 has 6 O at 2.30 to 2.61 Å [1 more O at 3.03 Å]. Na9 and Na12 have 6 O at 2.28 to 2.85 Å [more O from 3.25 Å]. Na10 has 7 O at 2.36 to 3.06 Å [1 more O at 3.34 Å]. Na11 has 6 O (3 at 2.34 to 2.41 and 3 at 2.84 to 2.86 Å) [2 more O at 3.33 to 3.37 Å]. Na14 has 8 O (3 at 2.26 to 2.27 and 5 at 2.66 to 3.27 Å) and 2 Be at 3.00 and 3.19 Å [2 more O at 3.57 to 3.63 Å]. Na15 has 5 O (3 at 2.22 to 2.26 and 2 at 2.66 to 2.76 Å) [1 more O at 3.07 Å]. Na16 has 8 O (3 at 2.38 to 2.40 and 5 at 2.69 to 3.10 Å) and 1 Be at 3.05 Å [2 more O at 3.49 to 3.59 Å]. Be1 to Be32 have 4 O at 1.60 to 1.72 Å [BeO₄ tetrahedron, angles 104 to 118°]. B1 to B32 have 3 O at 1.36 to 1.42 Å. O1 to O3, O6, O11, O12, O14, O15, O17, O23, O38, O40, O41, O43, O47, O51, O59 to O62, O64, O81, O83 and O88 have 1 B at 1.37 to 1.39 Å and 2 Be at 1.64 to 1.70 Å. O4, O21, O25, O31, O36, O54, O55, O67 and O76 have 1 B at 1.36 to 1.37 Å, 1 Be at 1.61 to 1.62 Å and 2 Na (1 at 2.26 to 2.32 and 1 at 2.67 to 2.97 Å). O5, O9, O20, O28, O32, O34, O48, O65, O72, O74, O78 and O82 have 1 B at 1.37 Å, 1 Be at 1.60 to 1.63 Å and 2 Na at 2.32 to 2.62 Å. O7 and O26 have 1 B at 1.36 Å, 1 Be at 1.62 Å and 2 Na (1 at 2.28 to 2.29 and 1 at 3.03 to 3.06 Å). O8, O10, O16, O35, O37, O42, O45, O52, O53, O56, O80 and O84 to O86 have 1 B at 1.37 to 1.39 Å, 2 Be at 1.64 to 1.72 Å and 1 Na at 2.71 to 3.01 Å. O13, O39, O44, O57, O58, O79 and O87 have 1 B at 1.38 to 1.40 Å, 2 Be at 1.65 to 1.70 Å and 1 Na at 2.53 to 2.66 Å. O18, O22, O29, O30, O63, O66, O73 and O75 have 2 B at 1.40 to 1.42 Å (131 to 140° apart) and 1 Na at 2.22 to 2.36 Å. O19, O46 and O50 have 1 B at 1.38 Å, 2 Be at 1.64 to 1.70 Å and 1 Na at 3.10 to 3.18 Å. O24, O27, O49, O68 and O71 have 1 B at 1.37 to 1.38 Å, 1 Be at 1.62 to 1.63 Å and 3 Na (1 at 2.33 to 2.38 and 2 at 2.69 to 2.92 Å). O33 has 1 B at 1.36 Å, 1 Be at 1.60 Å and 1 Na at 2.28 Å. O69, O70 and O77 have 1 B at 1.36 to 1.37 Å, 1 Be at 1.61 to 1.62 Å and 2 Na (1 at 2.25 to 2.30 and 1 at 2.58 to 2.64 Å). The shortest Be–Be distance is 2.77 Å, Na–B 2.77 Å, Na–Be 2.95 Å and Na–Na 3.35 Å.", "DFT ends in this structure both from the starting structure and from a learned potential's guess.", "Formation energy: −2.513 eV per atom, from bcc Na (space group Im-3m), hcp Be (space group P6_3/mmc), α-rhombohedral B (space group R-3m) and O₂ molecules.", "Magnetism: no moments survive from a start with parallel spins.", "Band gap (BEEF-vdW): 5.10 eV, direct, at Γ."]}, "run_times": {"this_calculation": ["The learned potential PET-MAD, first guess at the structure, which DFT may not use (168 atoms): 5.6 min on 4 vCPUs (AMD EPYC).", "VASP, BEEF-vdW single point, 3 runs (168 atoms): from 44 min (4 k-points, spin-polarised, light settings) to 80 min (12 k-points) on 32 vCPUs (AMD EPYC), summing to 2.9 h.", "The learned potential PET-OMat, finite-difference Hessian to precondition DFT's relaxation, 2 runs (168 atoms): 4.9 to 7.0 min each on 4 vCPUs.", "VASP, BEEF-vdW relaxation, 2 runs (168 atoms, 4 k-points): 3.7 h (7 steps) and 5.6 h (9 steps) on 32 vCPUs (AMD EPYC).", "VASP, BEEF-vdW single point with band energies (168 atoms, 8 k-points, bands at 43 k-points): 6.1 h on 32 vCPUs (AMD EPYC).", "Together these used 589 vCPU-hours."]}}